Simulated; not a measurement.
{"formula": "Cu2Zn3", "space_group": "P-3m1", "property": "orbital make-up of the electronic states", "method": {"name": "r²SCAN, with Löwdin's projections of the states", "program": "our DFT code", "known_error": "In our tests on 61 crystals, our DFT code and VASP agreed within 0.05 eV on a centre and 1 point on a share nine times in ten, but another choice of orbitals often changes a share by 10 to 60% of itself, and typically moves a centre by 0.1 eV, or by 0.3 for an early metal's d and 0.7 for a metal's p."}, "notes": ["Our DFT code projects the states on free atoms' orbitals, made orthogonal by Löwdin's method, and our own script averages over energy, so counts and shares are approximate.", "A shell's centre is the mean energy of the middle 80% of its filled states, over all its element's atoms, and its marks are the means around their 10% and 90% points. Its count includes its share of the bonds, so a formally empty shell has one too.", "In our tests against measurement (in arXiv:1505.05245 and arXiv:2007.11150), r²SCAN put the d states of Zn and Cd 1.6 to 3.2 eV too high.", "Energies are from the Fermi level, and states are counted down to −12 eV, or −17 for Zn 3d. A shell may have gaps between its marks, so its centre is a mean and needn't be a level. Weight in a distant band can pull a mark far out, and the centre too.", "Densities of states are of both spins, and are converged to about 5%, except beside narrow peaks and in dips. Those at the Fermi level are averaged over about 0.1 eV, so beside a steep edge they take in its tail."], "caution": "Some of these results are doubtful; see the notes after them.", "values": {"filled_shells": {"Cu 3d": {"electrons_per_atom": 9.8, "centre_eV": -3.38, "lower_mark_eV": -4.5, "upper_mark_eV": -2.6}, "Zn 3d": {"electrons_per_atom": 10.0, "centre_eV": -7.38, "lower_mark_eV": -7.8, "upper_mark_eV": -6.8}}, "states_at_the_fermi_level_per_eV_per_atom": 0.34, "mean_states_per_eV_per_atom_in_ranges_from_the_fermi_level": {"−1.5 to 0 eV": 0.33, "−0.3 to 0 eV": 0.35, "0 to 0.3 eV": 0.32, "0 to 1.5 eV": 0.23}, "shares_at_the_fermi_level_percent": {"Cu 3d": 8, "Zn 3d": 1, "the rest": 90}, "states_at_the_fermi_level_per_eV_per_atom_of_its_element": {"Cu 3d": 0.07, "Zn 3d": 0.008}}, "structure": {"cell": {"a": 4.059, "c": 4.954}, "sites": [["Cu", "2d", "1/3", "2/3", 0.1385], ["Zn", "1a", 0, 0, 0], ["Zn", "2d", "1/3", "2/3", 0.6358]], "relaxed_in": "r²SCAN", "starting_structure": "a calculated one from the Alexandria database"}, "ground_state": {"method": "r²SCAN", "program": "our DFT code", "energy_above_hull_meV_per_atom": 85, "magnetic_order": "none"}, "notes_on_the_results": {"notes": ["Within 1.5 eV of the Fermi level the density of states, per eV and atom and averaged over about 0.1 eV, is highest (0.35) at −0.85 eV. Within 1.5 eV of the Fermi level it is lowest (0.16) at the upper end of that range.", "The rest of the states lies in shells that aren't named, such as most elements' outer s, or in no orbital, as between the atoms. At the Fermi level it is so large that the named shells are a poor description. Most metals' empty p shells aren't projected on, so their neighbours' counts and shares take in part of that weight.", "The remaining notes are on the crystal's structure and ground state.", "Another structure of this formula, one from Alexandria in space group Fdd2, lies 25 meV per atom below the crystal."]}, "run_times": {"this_property": ["Our DFT code, r²SCAN single point with density of states (5 atoms, 700 k-points, 4,693-point k-mesh for the density of states): 24 s on 4 vCPUs (Intel Xeon)."]}}